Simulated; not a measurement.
{"formula": "LaNiIn4", "space_group": "Cmcm", "property": "vacancy", "of": {"defect": "La vacancy", "charge": 0}, "method": {"name": "r²SCAN supercell, relaxed in a fixed cell", "program": "dft", "known_error": "In 25 pure metals the vacancy's energy was 0.3 eV from the measured one on average and up to 1.1 eV off; no alloy or metallic compound was checked, and of magnetic compounds only two oxides, whose O vacancies were 0.3 and 0.9 eV too high."}, "notes": ["It is in a supercell of 48 atoms that repeats every 10.8 Å.", "In the compound the chemical potential of La is at most its element's, and wherever it is lower, the vacancy costs less by as much."], "caution": "Some of these results are doubtful; see the notes after them.", "structure": {"cell": {"a": 4.497, "b": 16.949, "c": 7.24}, "sites": [["La", "4c", 0, 0.3831, 0.25], ["Ni", "4c", 0, 0.7263, 0.25], ["In", "4a", 0, 0, 0], ["In", "4c", 0, 0.5768, 0.25], ["In", "8f", 0, 0.1899, 0.0495]], "relaxed_in": "r²SCAN", "starting_structure": "a measured one from the Crystallography Open Database"}, "values": {"formation_energy_with_its_atom_put_in_its_element_eV": 3.01, "the_same_with_no_atom_moved_eV": 3.39, "element_as": "double hcp La (space group P6_3/mmc)", "change_of_net_moment_muB": 0.0}, "ground_state": {"method": "r²SCAN", "program": "dft", "energy_above_hull_meV_per_atom": 0, "magnetic_order": "none"}, "notes_on_the_results": {"notes": ["The energy with no atom moved is rough, since it adds the gain by relaxing as found on the relaxation's coarser k-points.", "Relaxing moves the nearest atoms: 13 In by 0.05 to 0.19 Å inwards; 2 Ni by 0.10 Å outwards.", "The final run's finer k-points raised the vacancy's energy by 0.11 eV, which is included. A learned potential (PET-OMat) gave DFT its first guess, and found no other low minimum by pushing the atoms around this vacancy."]}, "run_times": {"this_property": ["The learned potential PET-OMat, relaxations of a supercell with a vacancy (47 atoms, 1 defect position): 54 s on 16 vCPUs (AMD EPYC).", "r²SCAN relaxation in a fixed cell, 2 runs (18 k-points, 4 steps): 49 s (48 atoms) and 53 s (47 atoms) on 16 vCPUs (AMD EPYC).", "r²SCAN single point, 5 runs: from 30 s (47 atoms, 18 k-points) to 2.9 min (47 atoms, 144 k-points) on 16 vCPUs, summing to 6.3 min.", "r²SCAN single point (12 atoms, 72 k-points): 12 s on 4 vCPUs (AMD EPYC).", "Together these used 2.4 vCPU-hours.", "Its runs, timed or not, include those on the perfect crystal, but not any shared ones behind its element's energy."]}}